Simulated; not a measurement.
{"formula": "Nb5Ru6Sn", "space_group": "Immm", "property": "Bader charges", "method": {"name": "r²SCAN, with Bader's analysis of the density", "program": "our DFT code", "known_error": "In our tests on over 100 crystals, our DFT code's and VASP's mean charges of an element differed by 0.01 e in the median, and by about 0.3 e at most, in perchlorates, where our DFT code's match a calculation with all the electrons."}, "notes": ["Sites are numbered by element in the order of the structure's list, and are given only where an element's atoms differ by 0.05 e or more.", "A Bader charge is not an oxidation state: in a salt it's usually smaller, and in an alloy it also counts how the atoms share the space.", "Our own script averages the atoms' charges, and gives any maximum of the density on a bond between two like atoms of a non-metal or metalloid to those atoms.", "Electrons between the atoms, as in an electride, count as an atom's unless the density has a maximum there.", "The values leave out spin–orbit coupling."], "structure": {"cell": {"a": 4.354, "b": 6.772, "c": 12.904}, "sites": [["Nb", "2a", 0, 0, 0], ["Nb", "4i", 0, 0, 0.3255], ["Nb", "4j", 0.5, 0, 0.1478], ["Ru", "4h", 0, 0.2294, 0.5], ["Ru", "8l", 0, 0.2613, 0.1707], ["Sn", "2d", 0.5, 0, 0.5]], "relaxed_in": "r²SCAN", "starting_structure": "a calculated one from the Alexandria database"}, "values": {"mean_charges_e": {"Nb": 1.15, "Ru": -1.03, "Sn": 0.41}, "charges_of_unlike_sites_e": {"Nb1": 0.94, "Nb2": 1.26, "Nb3": 1.15}, "mean_basin_volumes_Å3": {"Nb": 13.3, "Ru": 18.1, "Sn": 15.3}}, "ground_state": {"method": "r²SCAN", "program": "our DFT code", "energy_above_hull_meV_per_atom": 48, "magnetic_order": "none"}, "run_times": {"this_property": ["Our DFT code, r²SCAN single point with Bader charges (12 atoms, 480 k-points): 17 s on 16 vCPUs (AMD EPYC)."]}}